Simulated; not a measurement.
{"formula": "Ta4Ru5Sn", "space_group": "P4/mmm", "property": "Mössbauer parameters", "of": {"nucleus": "99Ru"}, "method": {"name": "r²SCAN", "program": "dft", "known_error": "In our tests its isomer shifts missed 11 measured ones by 0.06 mm/s on average, of a range of 1.9."}, "notes": ["The parameters are for atoms at rest. Velocities are for the γ ray of 89.4 keV. The coupling is eQVzz, for the excited level's tabulated quadrupole moment Q of +231 mb (Stone, IAEA, INDC(NDS)-0833, 2021). A site's number counts its element's sites in the structure's order.", "The hyperfine field rests on the calculated magnetic order, leaves out its orbital and dipolar parts, which can be as large, and isn't given as a value. In our tests on two oxides, with parallel spins, it was 0.9 and 2.9 times the measured one.", "The isomer shift is against Ru metal, from the density at the nucleus by a straight line that is fitted to the measured shifts of 11 sites. Four of those are complex ions, which we calculated in salts of our own choice. We haven't compared this nucleus's calculated couplings with measured ones.", "Spin–orbit coupling is left out, which can move the gradients at and beside Ta and Sn. In our tests it moved some heavy elements' by next to nothing, and Bi's in Bi₂Se₃ by over half.", "The gradients are those of the magnetic state, whose order, uneven filling of the orbitals or slight distortion can give a site a gradient or an asymmetry that the structure's symmetry forbids.", "The remaining notes are on the crystal's structure and ground state.", "The magnetic orders were compared without spin–orbit coupling, which is strong on Ru, and can change which is lowest."], "caution": "The crystal's structure or ground state is in some doubt; see the notes after the results.", "values": {"sites": {"Ru1": {"isomer_shift_mm_per_s": 0.0, "quadrupole_coupling_mm_per_s": -0.14, "Vzz_1e21_V_per_m2": -1.84, "asymmetry": 0, "Vzz_axis": "along c (towards a neighbouring Ru)", "contact_hyperfine_field_T": null}, "Ru2": {"isomer_shift_mm_per_s": -0.01, "quadrupole_coupling_mm_per_s": -0.25, "Vzz_1e21_V_per_m2": -3.17, "asymmetry": 0, "Vzz_axis": "along c (towards a neighbouring Ru)", "contact_hyperfine_field_T": null}, "Ru3": {"isomer_shift_mm_per_s": -0.36, "quadrupole_coupling_mm_per_s": -0.18, "Vzz_1e21_V_per_m2": -2.37, "asymmetry": 0, "Vzz_axis": "along c (towards a neighbouring Ru)", "contact_hyperfine_field_T": null}}, "mean_isomer_shift_mm_per_s": -0.15}, "structure": {"cell": {"a": 3.212, "c": 15.42}, "sites": [["Ta", "2g", 0, 0, 0.0995], ["Ta", "2g", 0, 0, 0.298], ["Ru", "1c", 0.5, 0.5, 0], ["Ru", "2h", 0.5, 0.5, 0.1989], ["Ru", "2h", 0.5, 0.5, 0.3959], ["Sn", "1b", 0, 0, 0.5]], "relaxed_in": "r²SCAN", "starting_structure": "a calculated one from the Alexandria database"}, "ground_state": {"method": "r²SCAN", "program": "dft", "energy_above_hull_meV_per_atom": 105, "magnetic_order": "ferromagnetic", "kind_of_order_is_decided_in_this_method": false}, "notes_on_the_results": {"notes": ["At Ru1 the calculation gives a contact hyperfine field of +13.7 T, counted as positive along the crystal's net spin moment.", "At Ru2 the calculation gives a contact hyperfine field of +3.6 T, counted as positive along the crystal's net spin moment.", "At Ru3 the calculation gives a contact hyperfine field of +7.8 T, counted as positive along the crystal's net spin moment.", "By Löwdin's projections, Ru1's d orbitals hold 7.33 electrons, and dxy + dx²−y² − (dxz + dyz)/2 − dz² is +0.01, with z along the axis of Vzz; Ru2's d orbitals hold 7.32 electrons, and dxy + dx²−y² − (dxz + dyz)/2 − dz² is −0.01, with z along the axis of Vzz; Ru3's d orbitals hold 7.51 electrons, and dxy + dx²−y² − (dxz + dyz)/2 − dz² is 0.00, with z along the axis of Vzz. These counts move charge from anions to cations, so they compare only between sites with like neighbours, and to about 0.03 electron. A positive imbalance makes Vzz more positive, but uneven p orbitals, which aren't counted, often outweigh it.", "The remaining notes are on the crystal's structure and ground state.", "The magnetic order is undecided, since the lowest states are too close to rank with confidence. DFT often gives a metal weak moments that the real one lacks, so this one's may not be real."]}, "run_times": {"this_property": ["r²SCAN single point with electric field gradients, 2 runs (10 atoms, spin-polarised): 26 s (1,176 k-points) and 66 s (2,592 k-points) on 16 vCPUs (AMD EPYC).", "r²SCAN single point (10 atoms, 576 k-points, spin-polarised): 28 s on 16 vCPUs (AMD EPYC).", "Together these used 32 vCPU-minutes."]}}